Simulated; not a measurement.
{"formula": "La6RhO12", "space_group": "R-3", "property": "lattice thermal conductivity", "of": {"temperature_K": 600}, "method": {"name": "the phonons' Boltzmann equation with three-phonon, four-phonon and isotope scattering but none by spins, and wave-like tunnelling between branches, on forces from r²SCAN", "program": "The DFT code, phono3py 4.13 and FourPhonon 1.3, with our own scripts for the force constants", "known_error": "In our test of r²SCAN near 300 K on 7 crystals with such strongly damped phonons, it was typically a factor of 1.4 from the measured value, and mostly too low. None of those was a metal or a magnet, or held hydrogen."}, "notes": ["The crystal is taken as perfectly ordered, and any mixing of its elements on one kind of site, as in a solid solution, would usually lower the conductivity, and greatly if their masses differ widely.", "The conductivity is a mean over directions, for the perfect lattice as it is at 0 K, whether or not that survives to this temperature.", "The force constants were fitted to the forces in 74 randomly displaced supercells, with Born charges found by perturbation theory with PBEsol+U, on the crystal as relaxed in that, with a U of 3.5 eV on Rh.", "The forces are those of the ferromagnetic state that was calculated, at 0 K. Heat that the spins carry is left out, and so is their scattering of phonons. That scattering would lower the lattice's part, above all where the spins are disordered. In our test at 300 K, MnF₂, MnO and MnTe, and NiO and Fe₂O₃ with a U, came out at 0.7 to 1.4 times their measured conductivities, but Cr₂O₃ at 3.4 times.", "The strongest bonds set the cubic forces' share, which says little of a loosely held atom.", "The carriers' medians are weighted by the heat that each mode carries, and that of the free path needn't be the product of the other two. These medians follow whichever modes still carry the heat, so more scattering can raise them.", "Branches are counted from the lowest at each wavevector.", "The phonons' mesh has 375 wavevectors, and a listed mode's share of the heat is that of all its equivalent wavevectors together. The modes nearest Γ also stand for the longer waves that the mesh misses, so their shares, and those of the lowest frequencies, depend on the mesh.", "Tunnelling between branches is in the conductivity, and is left out of the shares of the heat and of the medians.", "The heat capacity and the diffusivity too are the vibrations' alone.", "Wavevectors q are in the reciprocal axes of the conventional cell.", "The remaining notes are on the crystal's structure and ground state.", "r²SCAN can choose the wrong magnetic order, or give one to a crystal that really has none."], "caution": "Some of these results are doubtful; see the notes after them.", "values": {"conductivity_W_per_m_K": 2.1, "conductivity_by_axis_W_per_m_K": {"a": 1.9, "b": 1.9, "c": 2.3}, "isotopically_pure_conductivity_W_per_m_K": 2.1, "conductivity_in_100_nm_grains_W_per_m_K": 1.7, "conductivity_by_axis_within_one_100_nm_grain_W_per_m_K": {"a": 1.6, "b": 1.6, "c": 1.8}, "frequency_below_which_heat_is_carried_in_100_nm_grains_cm-1": {"50%": 55, "90%": 154}, "percent_of_heat_by_the_lowest_three_branches_in_100_nm_grains": 71, "lattice_thermal_diffusivity_mm2_per_s": 0.83, "isochoric_heat_capacity_MJ_per_m3_K": 2.48, "heat_carriers": {"median_free_path_nm": 25, "median_speed_km_per_s": 2.7, "median_lifetime_ps": 7.3, "percent_of_heat_capacity_that_carries_half_the_heat": 0.4}, "frequency_below_which_heat_is_carried_cm-1": {"50%": 45, "90%": 129}, "percent_of_heat_by_frequency_cm-1": {"0 to 50": 54, "50 to 100": 30, "100 to 150": 9, "150 to 200": 1, "200 to 250": 0, "250 to 300": 1, "300 to 350": 1, "over 350": 4}, "percent_of_heat_by_branch": {"1": 28, "2": 28, "3": 22, "4": 2, "5": 1, "6": 1, "7 to 57": 17}, "modes_that_carry_the_most_heat": [{"branch": 3, "at": "q = (1/5, 0, 0)", "equivalent_wavevectors": 6, "frequency_cm-1": 42, "speed_km_per_s": 5.4, "lifetime_ps": 8.4, "percent_of_heat": 6.5}, {"branch": 2, "at": "q = (1/5, 0, 0)", "equivalent_wavevectors": 6, "frequency_cm-1": 21, "speed_km_per_s": 2.8, "lifetime_ps": 24, "percent_of_heat": 5.0}, {"branch": 1, "at": "q = (1/5, 0, 0)", "equivalent_wavevectors": 6, "frequency_cm-1": 20, "speed_km_per_s": 2.7, "lifetime_ps": 24, "percent_of_heat": 4.8}, {"branch": 3, "at": "q = (0, 1/5, 1/5)", "equivalent_wavevectors": 6, "frequency_cm-1": 55, "speed_km_per_s": 5.2, "lifetime_ps": 7.3, "percent_of_heat": 4.5}, {"branch": 3, "at": "q = (1/5, 0, 1/5)", "equivalent_wavevectors": 6, "frequency_cm-1": 55, "speed_km_per_s": 5.1, "lifetime_ps": 6.9, "percent_of_heat": 4.0}, {"branch": 1, "at": "q = (0, 0, 1/5)", "equivalent_wavevectors": 2, "frequency_cm-1": 20, "speed_km_per_s": 2.9, "lifetime_ps": 52, "percent_of_heat": 3.8}, {"branch": 2, "at": "q = (0, 0, 1/5)", "equivalent_wavevectors": 2, "frequency_cm-1": 20, "speed_km_per_s": 2.9, "lifetime_ps": 52, "percent_of_heat": 3.8}, {"branch": 3, "at": "q = (0, 0, 1/5)", "equivalent_wavevectors": 2, "frequency_cm-1": 38, "speed_km_per_s": 5.5, "lifetime_ps": 14, "percent_of_heat": 3.7}], "heat_capacity_weighted_anharmonic_linewidth_percent_of_frequency": 6.3, "cubic_forces_at_classical_thermal_displacements_percent_of_harmonic": 22, "four_phonon_percent_of_heat_carrying_phonons_scattering": 9, "tunnelling_percent_of_conductivity": 28}, "structure": {"cell": {"a": 10.286, "c": 9.934}, "sites": [["La", "18f", 0.0486, 0.2566, 0.6489], ["Rh", "3a", 0, 0, 0], ["O", "18f", 0.0381, 0.2281, 0.4052], ["O", "18f", 0.0428, 0.178, 0.894]], "relaxed_in": "r²SCAN", "starting_structure": "a calculated one from the Alexandria database"}, "ground_state": {"method": "r²SCAN", "program": "dft", "energy_above_hull_meV_per_atom": 45, "magnetic_order": "ferromagnetic", "kind_of_order_is_decided_in_this_method": false}, "notes_on_the_results": {"notes": ["The conductivity would be 7% higher without four-phonon scattering, and unchanged in the relaxation-time approximation.", "Our own correction for the longest sound waves, which phono3py's mesh samples poorly, gives 13% of the conductivity.", "The grains' walls are taken to scatter every phonon. The conductivity in grains includes 0.58 W/(m K) of tunnelling, which was calculated again with the walls' scattering added to the modes' widths. The values by axis within one grain include tunnelling.", "Tunnelling isn't calculated again for the mean values without four-phonon scattering and with one isotope of each element, but is held at 0.57 W/(m K).", "By the fitted force constants, the lowest optical mode at Γ is 84 cm⁻¹, moving the atoms mostly perpendicular to c, with 95% of its kinetic energy on La; and the lowest mode of the waves that double the cell, at q = (0, 1/2, 1), is 61 cm⁻¹, with 89% of its kinetic energy on La and 11% on O. A mode can be low because its atoms are heavy, so these shares needn't show which atom is held most loosely.", "At 600 K its phonons are strongly damped. Heat then also shifts their frequencies, which is left out, and can change the value by a third or more.", "A separate calculation of its harmonic spectrum, by frozen waves, found no imaginary mode at its own wavevectors.", "The remaining notes are on the crystal's structure and ground state.", "The magnetic order is undecided, since the lowest states are too close to rank with confidence.", "The gap depends on the order: in r²SCAN and on the same k-points, another state, with opposed spins and no net moment, has a gap that is 0.06 eV wider.", "Without a U, the gap in r²SCAN of a compound with moments on an open d shell can be several times too narrow.", "The ground state leaves out spin–orbit coupling, which is strong on Rh, and can change or remove the moments, and with them the order and any gap."]}, "run_times": {"this_property": ["Drawing of randomly displaced supercells: 2 s on 4 vCPUs (AMD EPYC).", "r²SCAN single point, 78 runs (spin-polarised): from 20 s (57 atoms, 6 k-points) to 94 s (95 atoms, 12 k-points) on 16 vCPUs, summing to 56 min.", "PBEsol+U single point, 3 runs (19 atoms, spin-polarised): from 11 s (3×3×3 k-mesh, light settings) to 17 s (54 k-points) on 4 vCPUs (AMD EPYC), summing to 40 s.", "PBEsol+U single point, 2 runs (19 atoms, spin-polarised): 15 s (162 k-points) and 16 s (160 k-points) on 16 vCPUs (AMD EPYC).", "PBEsol+U relaxation (19 atoms, 81 k-points, spin-polarised, 7 steps): 14 s on 16 vCPUs (AMD EPYC).", "PBEsol+U search for the lowest filling of the orbitals (19 atoms, 3×3×3 k-mesh, spin-polarised, light settings): 91 s on 4 vCPUs (AMD EPYC).", "PBEsol+U single point with band energies, 3 runs (19 atoms, 162 k-points, spin-polarised): from 15 s (bands at 15 k-points) to 27 s (bands at 81 k-points) on 16 vCPUs (AMD EPYC), summing to 60 s.", "PBEsol+U DFPT permittivity and Born charges with their ground state (19 atoms, 162 k-points, further k-points of its own for the field's response, spin-polarised): 1.9 min on 16 vCPUs (AMD EPYC).", "phono3py and FourPhonon, phonon Boltzmann transport with three-phonon scattering and randomly sampled four-phonon processes, after a fit of force constants to given forces (19 atoms, 375 three-phonon q-points): 3.4 min on 16 vCPUs (Intel Xeon).", "Together these used 17 vCPU-hours."]}}